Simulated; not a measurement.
{"material": "amorphous La₅₉Hf₂₉Al₁₂ oxide", "nominal_atomic_percent": {"Al": 4.54, "Hf": 10.96, "La": 22.31, "O": 62.19}, "how_its_cells_were_made": "The learned potential PET-MAD-S 1.6 cooled 6 melts of about 100 atoms (starting temperature 4200 to 4500 K) at 92 to 290 K/ps, with its pressure corrected to DFT's, to 45% of their starting temperature, and then to 300 K in a few ps. VASP, in r²SCAN+rVV10 without spin, then relaxed each glass's atoms and volume at 0 K. Springs kept the hot anions from pairing. So fast a quench leaves more disorder than a real glass has, and the composition may really crystallise or unmix.", "cell": "Number 1 of 6. One cell's values scatter about the glass's.", "atoms_in_the_cell": {"Al": 4, "Hf": 11, "La": 22, "O": 61}, "structure": {"method": "A learned potential's quench, last relaxed in r²SCAN+rVV10 by our DFT code.", "cubic_cell_side_angstrom": 11.467, "positions_angstrom": {"Al": [[4.59, 2.96, 2.16], [6.35, 8.86, 11.09], [11.32, 4.98, 7.09], [10.73, 3.17, 1.01]], "Hf": [[8.68, 4.43, 9.37], [2.96, 5.56, 5.89], [0.29, 0.44, 2.13], [11.39, 9.7, 9.18], [5.71, 3.43, 4.73], [10.49, 11.34, 4.93], [3.7, 2.42, 7.92], [11.42, 5.61, 10.66], [5.55, 10.54, 8.84], [1.72, 10.81, 6.76], [0.72, 8.44, 0.51]], "La": [[8.23, 9.72, 6.93], [2.26, 5.86, 2.4], [7.46, 5.36, 1.33], [2.8, 11.36, 10.6], [8.92, 0.01, 10.94], [10.58, 5.27, 3.47], [5.68, 5.66, 9.2], [7.65, 1.86, 7.23], [9.55, 8.73, 2.79], [6.07, 2.15, 10.61], [7.79, 5.73, 6.12], [4.66, 0.3, 5.06], [1.52, 2.45, 4.92], [11.37, 1.88, 8.53], [11.32, 7.9, 5.99], [5.84, 11.07, 1.79], [8.91, 7.76, 10.02], [2.43, 7.44, 8.96], [4.8, 8.32, 6.13], [2.35, 9.39, 3.51], [2.33, 3.28, 11.32], [8.44, 1.87, 2.97]], "O": [[3.23, 9.98, 5.74], [0.07, 7.5, 9.94], [10.44, 9.52, 11.07], [3.04, 3.7, 6.56], [1.63, 4.85, 4.45], [6.2, 3.63, 2.6], [1.45, 1.02, 0.56], [1.81, 0.37, 3.43], [9.3, 5.67, 10.99], [2.88, 1.03, 6.58], [11.37, 7.43, 3.66], [6.0, 10.62, 6.87], [7.41, 1.14, 0.85], [7.07, 4.26, 10.68], [4.05, 2.55, 3.81], [7.1, 0.5, 9.26], [4.19, 9.1, 8.47], [0.62, 9.98, 5.18], [4.03, 6.46, 7.49], [10.27, 1.48, 1.02], [5.43, 2.26, 6.44], [7.09, 9.24, 9.45], [9.8, 11.07, 2.95], [3.09, 7.22, 4.65], [0.66, 3.88, 1.88], [1.21, 8.96, 7.66], [1.29, 6.07, 7.06], [8.62, 6.52, 2.99], [6.45, 0.91, 3.66], [9.07, 2.49, 9.17], [4.59, 3.61, 9.36], [1.96, 5.54, 10.56], [6.33, 7.1, 11.12], [0.08, 3.33, 6.7], [0.43, 9.87, 1.88], [4.61, 10.05, 3.39], [5.19, 5.22, 5.27], [3.72, 4.34, 1.48], [9.56, 9.35, 5.05], [10.92, 1.65, 3.82], [11.31, 3.55, 10.84], [8.86, 0.41, 5.88], [2.16, 2.3, 9.22], [2.39, 8.0, 1.5], [9.32, 3.9, 1.85], [4.45, 0.77, 9.09], [9.99, 8.65, 8.04], [10.1, 11.23, 8.94], [7.7, 3.46, 5.02], [7.56, 9.47, 0.79], [7.3, 4.07, 7.86], [0.23, 0.69, 6.37], [7.91, 6.3, 8.58], [11.46, 6.6, 1.02], [10.6, 5.06, 8.71], [7.05, 7.88, 6.13], [5.09, 10.14, 11.02], [10.17, 5.71, 5.91], [4.47, 1.71, 0.88], [1.72, 9.32, 10.47], [1.27, 11.26, 8.76]]}}, "density": {"method": "The volume that VASP's r²SCAN+rVV10 gave after the learned potential's quench.", "known_error": "It was 4% from the measured density (root mean square) in 45 oxide glasses and dense films.", "g_per_cm3": 6.72}, "thermal_conductivity": {"method": "Calculated by the harmonic theory of Allen and Feldman, in r²SCAN+rVV10 without spin, by our plane-wave PAW DFT code. That relaxed the cell's atoms again at its volume, to 0.003 eV/Å, and found its force constants by perturbation theory, at 500 eV and Γ. They were interpolated to 4×4×4 wavevectors, with the long-ranged forces of the Born charges. A mode's diffusivity sums its couplings to the others by the heat flux, and we gave that sum's delta function a Gaussian's standard deviation of 0.96 meV, which is four spacings of the lower half of the modes. The modes have Bose–Einstein statistics, and the structure is frozen at every temperature. Anharmonicity, the long free paths of sound waves, any electrons' heat and a film's interfaces are left out.", "known_error": "It usually reads low, and it failed its check on films. For about 55 bulk oxide glasses at room temperature, it gave a median 0.8 of the measured value, and 0.65 to 1.1 for eight in ten. About a quarter of those were measured as diffusivities, which we multiplied by our own heat capacities. For 19 oxide and nitride films the median was 0.8 too, but that range was 0.5 to 1.6, and it predicted the changes between one laboratory's films no better than assuming none. In–Zn and In–Ga–Zn oxides read 0.45 to 0.75, and no oxide of Hf or Zr could be checked. Other temperatures are nearly unchecked, and the cold values can be much lower still, as Si₃N₄'s was at 100 K.", "at_300_k_w_per_m_k": 0.708, "along_x_y_and_z_at_300_k_w_per_m_k": [0.698, 0.775, 0.65], "by_temperature_w_per_m_k": {"100 K": 0.384, "150 K": 0.513, "200 K": 0.603, "250 K": 0.665, "300 K": 0.708, "400 K": 0.758, "500 K": 0.786, "600 K": 0.801}}, "dielectric_response": {"method": "Perturbation theory in r²SCAN+rVV10 by our DFT code, on a shifted 2×2×2 mesh, with the ions' part from the harmonic modes at Γ. One soft mode can dominate that part in a cell.", "known_error": "These weren't themselves checked against measurements. In 356 oxide cells both constants were a median 2% above those of a method in VASP, whose static constant erred by about 25% against measured oxides. That one was 1.6 to 1.8 times too high for five of nine films with much La or Zr, and only 0.4 to 0.6 of the four highest measured constants, those of Nb₂O₅, SrTa₂O₆, LaLuO₃ and a bismuth borate.", "electronic_dielectric_constant": 4.02, "static_dielectric_constant": 18.9, "mean_born_charges_e": {"Al": 2.65, "Hf": 4.63, "La": 4.09, "O": -2.48}}, "notes_on_the_results": {"remarks": ["1 of the 6 melts showed Bragg peaks at first, and ended amorphous only when cooled again, faster."]}, "run_times": ["r²SCAN+rVV10 relaxation, perturbation theory with a field and Allen–Feldman sums in our DFT code (98 atoms): 751 s on 16 vCPUs (AMD EPYC)."]}